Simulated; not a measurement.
{"formula": "Ca4Al6O13", "space_group": "I-43m", "property": "point defect", "of": {"defect": "Li on Ca's site"}, "method": {"name": "r²SCAN supercell at one k-point, searched from several starting structures in PBEsol, corrected for its size, and set against HSE06's band edges", "program": "VASP 6.6.1, with our DFT code for the band edges and the permittivity, and pydefect 0.10.1 for the correction", "known_error": "Twenty-four acceptors' levels were 0.26 eV from measured ones on average, and mostly too deep; formation energies were 0.5 eV off for Schottky and Frenkel pairs, nearly all in halides, and a like calculation of neutral oxygen vacancies was 0.8 eV off."}, "notes": ["Charges from +1 to −1 were calculated, in a supercell of 92 atoms whose images lie 12.4 Å apart. There, at one mean-value k-point, away from Γ, VASP relaxed seven defect structures with PBEsol, and then, with r²SCAN, the best at each charge that the defect held. A relaxation stops, often at its first step in the second functional, once it is predicted to gain under 4 meV more in the first or 8 meV in the second, and that gain is counted. One that runs out of steps may have up to 50 meV left. The size correction (after Kumagai and Oba) uses a static permittivity of 6.4.", "Only the nearest neighbours are listed, so longer bonds may be left out.", "The remaining notes are on the crystal's structure and ground state.", "The gap in r²SCAN is typically 20 to 30% too narrow, by our tests."], "caution": "Some of these results are doubtful; see the notes after them.", "structure": {"cell": {"a": 8.795}, "sites": [["Ca", "8c", 0.1538, 0.1538, 0.1538], ["Al", "12d", 0.25, 0.5, 0], ["O", "2a", 0, 0, 0], ["O", "24g", 0.1397, 0.1397, 0.4101]], "relaxed_in": "r²SCAN", "starting_structure": "a calculated one from the Materials Project"}, "values": {"stable_charges": null, "transition_levels": null, "formation_energy_with_fermi_level_at_valence_band_top_eV": null, "formation_energy_with_fermi_level_in_mid_gap_eV": null}, "ground_state": {"method": "r²SCAN", "program": "our DFT code", "energy_above_hull_meV_per_atom": 38, "magnetic_order": "none"}, "notes_on_the_results": {"notes": ["The band edges are HSE06's, by our DFT code, 5.6 eV apart. Aligned by the mean electrostatic potential, HSE06's valence-band top lies 0.78 eV below r²SCAN's, and its conduction-band bottom 0.28 eV above r²SCAN's, whose gap is 4.50 eV with the supercell's settings. Unless it is said below, a deep level stays put while those edges move, so its depth changes by that edge's shift.", "The defect's levels aren't settled, since at a charge of 0 a run didn't finish or didn't settle.", "The study goes on without counting those runs of the defect, so none of the numbers below is settled. As the Fermi level rises through the gap, the defect's charge goes from 0 to −1. (0/−1) lies 2.74 eV above the valence-band top and 2.83 eV below the conduction-band bottom: its hole traps itself on a single O (one with 3 Ca neighbours). That comes from the closed shell's own orbital, counted from the band edge, which avoids the self-interaction that spreads such a carrier. This level moves with that edge, so HSE06's shift is no part of its depth.", "At a charge of −1, it has 3 O at 1.92 Å, where Ca had 4 O at 2.26 to 2.34 Å (of which 1 O is now 3.73 Å away), and lies 0.9 Å off the site. At a charge of 0 the defect has the trapped hole. 94% of its orbital is on one O. The O's 3 bonds to Ca, of 2.19 Å, lengthen by 0.17 Å.", "Formation energy, not settled: 1.04 eV with the Fermi level in mid-gap (1.09 eV at the valence-band top and −1.74 eV at the conduction-band bottom), under the conditions of growth that favour the defect most, with chemical potentials, counted from the elements at 0 K, of −2.92 eV for Li and −5.39 eV for Ca, in equilibrium with O₂ gas at 1000 K and 1 bar, solid CaAl₂O₄ from the Materials Project and solid LiAlO₂ from the Materials Project. Where the energy is below zero, the defect would form until it had moved the Fermi level. These energies put the crystal 38 meV per atom above its competing phases of other formulas, so it is taken as level with them, which narrows the chemical potentials' range or fixes them.", "At a charge of 0 the defect can capture an electron from the conduction-band bottom, which frees 2.83 eV. Its luminescence isn't settled, since its levels aren't, so these numbers are only for information. The atoms then move, by 2.0 amu^½ Å in mass-weighted distance, and give 1.05 eV to phonons, so the emission peaks at 1.77 eV. Of that relaxation, 0.39 eV is the correction for the cell's size, mostly for the ions' polarisation beyond it. The motion and its forces are only those within the cell. By the forces that set off that motion, the phonons' mean energy is 49 meV, and so the Huang–Rhys factor is 21. That makes the band 0.54 eV wide at half its height in the cold, and 0.62 eV at 300 K. The two states' parabolas cross 0.75 eV up, which is the classical barrier to capture without light. Any error in HSE06's gap passes into these energies.", "At a charge of 0 at least one starting structure didn't settle, or rearranged the whole cell, and is left out.", "These further numbers aren't settled. A state at a charge of +1 isn't counted, since this method can't put a further, loosely held hole on the same footing as the trapped first one. If it is counted, then by r²SCAN's own states, at +1 and −1, without the trapped one, (+1/−1) lies 0.16 eV above the valence-band top. A carrier in a wide orbital is counted from its band edge there, and moves with it from r²SCAN to HSE06. The energy of so spread a hole depends on the cell. At its one k-point, the perfect crystal's highest filled level lies 0.03 eV below the valence-band top.", "The remaining notes are on the crystal's structure and ground state.", "Learned potentials relaxed some other structures of this formula and put them higher, and DFT didn't calculate them, so one may still be lower."]}, "run_times": {"this_property": ["Our DFT code, r²SCAN single point (23 atoms, 3×3×3 k-mesh): 8 s on 4 vCPUs (AMD EPYC).", "Our DFT code, HSE06 single point with band energies (23 atoms, 3×3×3 k-mesh, bands at 1 k-point): 30 s on 16 vCPUs (AMD EPYC).", "Our DFT code, r²SCAN single point with band energies (23 atoms, 4×4×4 k-mesh, bands at 4 k-points): 10 s on 4 vCPUs (AMD EPYC).", "Our DFT code, r²SCAN DFPT Γ-point phonons, permittivity and Born charges with their ground state (23 atoms, 3×3×3 k-mesh, further k-points of its own for the field's response): 35 s on 16 vCPUs (AMD EPYC).", "pydefect, finite-size charge corrections, 12 runs: 2 s each on 4 vCPUs, summing to 24 s.", "Its runs, timed or not, include those on the perfect crystal, and any on an element, but not those behind its hull of competing phases."]}}